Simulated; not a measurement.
{"formula": "CeRhIn", "space_group": "P-62m", "property": "phonon-limited electrical resistivity", "method": {"name": "An attempt at harmonic phonons and their coupling to the electrons by linear response in r²SCAN, without spin–orbit coupling, and then at the Boltzmann equation, whose result our own script scales to the converged plasma energy", "program": "dft", "known_error": "In our tests it gave 0.35 to 1.6 times the measured resistivities of 37 compounds, and typically 0.85 times, but no crystal in those tests has f electrons among its bands."}, "notes": ["r²SCAN treats the f electrons of Ce as ordinary band electrons, which is wrong where they are nearly localised. Their repulsion, which is left out, makes them heavier and scatters the carriers, so the real resistivity may be several times higher. Spin–orbit coupling is left out, which may matter with Ce.", "The remaining notes are on the crystal's structure and ground state.", "A real form can lie above another if it is made at high pressure or temperature. DFT can also misrank two forms, as r²SCAN puts rutile above anatase, and hcp Co above bcc.", "r²SCAN leaves the 4f electron of trivalent Ce at the Fermi level, which can make an insulator a metal. A partly filled 4f shell has several states in r²SCAN, and a calculation can end in one that is up to 0.1 eV per atom above the lowest.", "r²SCAN can give a metal moments that are too large, or that the real one lacks, and can choose the wrong order."], "caution": "Some of these results are doubtful; see the notes after them.", "values": {"resistivity_300K_microohm_cm": null}, "structure": {"cell": {"a": 7.59, "c": 4.025}, "sites": [["Ce", "3f", 0.4135, 0, 0], ["Rh", "1a", 0, 0, 0], ["Rh", "2d", "1/3", "2/3", 0.5], ["In", "3g", 0.7523, 0, 0.5]], "relaxed_in": "r²SCAN", "starting_structure": "a calculated one from the Materials Project"}, "ground_state": {"method": "r²SCAN", "program": "dft", "energy_above_hull_meV_per_atom": 34, "magnetic_order": "ferromagnetic", "kind_of_order_is_decided_in_this_method": false}, "notes_on_the_results": {"notes": ["No value is given. The ground state has moments, which a run in PBEsol didn't keep, and this calculation is of the crystal without them.", "The run's numbers follow all the same. They may be far off.", "The DFT code relaxed the crystal again in r²SCAN, where its volume is 2.5% smaller. Linear response gave its harmonic phonons and their coupling to the electrons, on a mesh that stands for a supercell 12 Å wide. The electrons' smearing of 0.4 eV, with which the phonons were calculated, can hide a weak charge-density wave. For the sums over the Fermi surface, the phonons and their coupling were interpolated onto a much denser mesh.", "By the Boltzmann equation, phonons give a perfect crystal 122 μΩ cm at 300 K, as the inverse of its mean conductivity. It is 146 in the plane of a and b, and 92.3 along c.", "Carriers, in r²SCAN: a plasma energy of 2.02 eV, 1.57 states per eV per atom at the Fermi level, and a root mean square speed of 0.15 × 10⁶ m/s. The plasma energy is a root mean square over directions. It is 1.72 in the plane of a and b, and 2.52 along c.", "Scattering: λ = 0.44, and λ_tr = 0.54 with each collision counted by how much it turns the current. Half of λ_tr comes from phonons under 6.9 meV. The lifetime, by Drude's formula, is 9.79 fs.", "In μΩ cm, the resistivity is 1207 λ_tr over the square of the plasma energy in eV, times 0.99 for how fully 300 K excites the phonons, and times 0.78 for the rest: the current favours the states that scatter least, and the bands change within kT of the Fermi level. With only the temperature and the phonons' excitation changed, as in Ziman's formula, it rises by 0.341% per K at 300 K, and falls to 27.0 μΩ cm at 77 K, where that formula errs high. Half of the resistivity at 77 K comes from phonons under 6.0 meV.", "The mean free path, weighted by the current, is 2.05 nm. That is so short that a real crystal's resistivity would begin to saturate, below this value. A square wire 8 nm wide along c, the best of three directions at right angles, would have 105 μΩ cm, if its walls scatter every electron diffusely. Wires in other directions may differ: in our two tests on cubic metals, they gave up to 7% more in NiAl, and about twice as much in ReO₃.", "By Drude's formula, the resistivity is scaled from the plasma energy on the Fermi surface's mesh to the converged one. The mean free path isn't scaled, and its change with the mesh isn't given. With an eighth of the points on the mesh for the Fermi surface, the resistivity comes out 1% lower, and the wire's differs by 1%. The density of states on the mesh for the Fermi surface is 3% above the converged one, so λ is probably about as much too high. The figure that is given for the states at the Fermi level is the converged one, and not the mesh's. The phonons' own mesh wasn't refined. At q = (0, 0, 0.5) and q = (0.5, 0, 0.5) in the reciprocal axes of the cell that is given, where a distortion would double the primitive cell, the phonons are merely interpolated, so an instability there could be missed.", "The remaining notes are on the crystal's structure and ground state.", "The crystal lies 34 meV per atom above another structure of this formula, one built by analogy with a form of LuRhIn, in space group Pnma.", "The magnetic order is undecided, since the lowest states are too close to rank with confidence."]}, "run_times": {"this_property": ["r²SCAN single point, 2 runs (9 atoms): 10 s (54 k-points) and 21 s (637 k-points) on 4 vCPUs (AMD EPYC).", "r²SCAN relaxation (9 atoms, 225 k-points, 5 steps): 28 s on 4 vCPUs (AMD EPYC).", "r²SCAN DFPT electron–phonon coupling with its ground state, Boltzmann resistivity and Eliashberg equations (9 atoms, 324 k-points, 12-point q-mesh, 6,144-point fine k- and q-mesh): 24 min on 60 vCPUs (Intel Xeon).", "Together these used 24 vCPU-hours."]}}